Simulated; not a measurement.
{"formula": "TlHgInCl2", "space_group": "P2_1/m", "property": "refractive index and optical absorption", "method": {"name": "r²SCAN+rVV10 by independent particles, moved to HSE06's gap, without excitons, local fields, phonons or spin–orbit coupling", "program": "dft", "known_error": "In our tests on 54 crystals with direct gaps over 1.2 eV, it missed the refractive index measured below the gap by 3% on average, while Abbe numbers were about a quarter too high, and absorption near the edge was often only half the measured."}, "notes": ["If p, d or f levels of Tl and Hg form a band edge, spin–orbit coupling mixes them, which can brighten a weak or forbidden transition, though not one that parity forbids, and can shrink the spread between polarisations.", "The onsets share the error of HSE06's gap. In our tests on 150 semiconductors to which it gave 1 to 4 eV, HSE06 missed the measured gap by 0.3 eV on average, and was up to about 1 eV too narrow in ionic ones.", "In our tests on five halides of Tl or Pb, HSE06's gap with the coupling was 0.4 to 1.0 eV narrower than the measured one.", "Coordinates of k are in the reciprocal axes of the conventional cell.", "The remaining notes are on the crystal's structure and ground state.", "Without spin–orbit coupling, the gap in r²SCAN+rVV10 of a halide of Tl or Pb is typically about 10% too narrow."], "caution": "Some of these results are doubtful; see the notes after them.", "values": {"refractive_index_at_long_wavelengths": 2.64, "electronic_permittivity": 6.95, "refractive_index_at_589_nm": 3.09, "refractive_index_at_589_nm_by_polarisation": {"at 35° from a": 2.81, "at 30° from c": 3.21, "along b": 3.23}, "birefringence_at_long_wavelengths": 0.227, "birefringence_at_589_nm": 0.425, "abbe_number": null, "onset_of_direct_absorption_at_1_per_μm_eV": 2.07, "onset_above_band_gap_eV": 0.64, "onset_of_direct_absorption_at_10_per_μm_eV": 2.54, "direct_absorption_at_589_nm_per_μm": 1.1, "efficiency_of_an_ideal_solar_cell_0.5_μm_thick_by_direct_absorption_percent": 15.5}, "structure": {"cell": {"a": 7.056, "b": 4.492, "c": 9.376, "beta": 94.62}, "sites": [["Tl", "2e", 0.2139, 0.25, 0.3748], ["Hg", "2e", 0.512, 0.25, 0.7671], ["In", "2e", 0.7423, 0.25, 0.0949], ["Cl", "2e", 0.7921, 0.25, 0.4128], ["Cl", "2e", 1.0099, 0.25, 0.8492]], "relaxed_in": "r²SCAN+rVV10", "starting_structure": "a calculated one from the Alexandria database"}, "ground_state": {"method": "r²SCAN+rVV10", "program": "dft", "energy_above_hull_meV_per_atom": 98, "magnetic_order": "none"}, "notes_on_the_results": {"notes": ["Every transition is moved up by 0.22 eV, which makes the least direct gap 1.78 eV, as in HSE06. The band gap in HSE06 is 1.43 eV, and without phonons nothing is absorbed between the two.", "The transition across r²SCAN+rVV10's least direct gap, at a point near k = (0.43, 0, 0.08), is weak: its Kane energy 2|p|²/m is 0.15 eV, as a mean over polarisations. The first transition at that point whose mean Kane energy is 1 eV or more lies 0.61 eV higher.", "Some polarisation reaches 1 per μm at 1.85 eV, and at 2.31 eV all of them do, a spread of 0.46 eV. The first polarisation lies along a and the last at 41° from a, 43° apart.", "Up to 9 eV, the mean ε₂, smoothed by 0.1 eV, has a peak of 11 at 3.9 eV.", "Light of 589 nm lies above the direct gap, so the index there is the real part of a complex one, which we haven't tested and which can change fast with the wavelength. The mean index rises by 0.3712 from 656 to 486 nm, for an Abbe number of 5.6, which doesn't count, since the crystal absorbs at or near those wavelengths.", "Sunlight (AM1.5G) offers 31.6 mA/cm² above the band gap of 1.43 eV, of which a film 500 nm thick on a mirror, with no reflection at its front, absorbs 15.1 by direct transitions. With only the radiative loss of a perfect absorber with that gap, a film's efficiency would be 15.5%. With so indirect a gap a real film also absorbs with a phonon's help, as silicon does, and could be far more efficient.", "Spin–orbit coupling, which is left out, narrows the least direct gap by 0.07 eV, and may move the onsets by as much.", "The remaining notes are on the crystal's structure and ground state.", "The crystal's strongest bonds, judged by their lengths, formed layers before its relaxation, and now form a three-dimensional network."]}, "run_times": {"this_property": ["HSE06 single point with band energies (10 atoms, 72 k-points, bands at 7 k-points): 40 s on 16 vCPUs (Intel Xeon).", "r²SCAN+rVV10 single point with independent-particle optics (10 atoms, 60 k-points, 30-point k-mesh for the optics, 113 bands, k·p interpolation between the k-points): 73 s on 4 vCPUs (Intel Xeon).", "r²SCAN+rVV10 single point with independent-particle optics (10 atoms, 60 k-points, 1 k-point for the optics, 20 empty bands): 38 s on 4 vCPUs (Intel Xeon).", "Together these used 18 vCPU-minutes."]}}